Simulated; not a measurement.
{"formula": "Pd5TlAs", "space_group": "P4/mmm", "property": "phonon-limited electrical resistivity", "method": {"name": "Harmonic phonons and their coupling to the electrons by linear response in PBEsol, with spin–orbit coupling, and then the Boltzmann equation, whose result our own script scales to the converged plasma energy", "program": "dft", "known_error": "In our tests on 16 heavy metals it gave 0.6 to 1.3 times the measured resistivities, and typically 0.85 times."}, "notes": ["The mesh of phonons stands for a supercell 12 Å wide. The electrons' smearing of 0.4 eV, with which the phonons were calculated, can hide a weak charge-density wave. For the sums over the Fermi surface, the phonons and their coupling were interpolated onto a much denser mesh.", "The resistivity that is given without an axis is the inverse of the conductivity's mean over directions, the mean free path is a mean too, and the plasma energy a root mean square.", "The mean free path isn't scaled to the converged plasma energy, and its convergence with the mesh for the Fermi surface wasn't checked. With an eighth of the points on the mesh for the Fermi surface, the resistivity comes out within 1%, and the wire's differs by under 1%. The full mesh's density of states is within 3% of the converged one. The phonons' own mesh wasn't refined. At q = (0.5, 0, 0), q = (0.5, 0, 0.5), q = (0.5, 0.5, 0) and q = (0.5, 0.5, 0.5) in the reciprocal axes of the cell that is given, where a distortion would double the primitive cell, the phonons are merely interpolated, so an instability there could be missed.", "In our tests on 19 superconductors, which were without spin–orbit coupling, λ in PBEsol missed the value inferred from experiment by a factor of 1.4 on average.", "It's in PBEsol since we don't run r²SCAN's linear response with spin–orbit coupling."], "caution": "Some of these results are doubtful; see the notes after them.", "structure": {"cell": {"a": 4.03, "c": 7.114}, "sites": [["Pd", "1a", 0, 0, 0], ["Pd", "4i", 0, 0.5, 0.2928], ["Tl", "1c", 0.5, 0.5, 0], ["As", "1b", 0, 0, 0.5]], "relaxed_in": "r²SCAN", "starting_structure": "a calculated one from the Materials Project"}, "values": {"resistivity_300K_microohm_cm": 13, "resistivity_by_axis_300K_microohm_cm": {"a": 16, "c": 10}, "resistivity_rise_300K_percent_per_K": 0.35, "resistivity_77K_microohm_cm": 2.5, "resistivity_of_8nm_wire_along_best_of_three_axes_300K_microohm_cm": 38, "current_weighted_mean_free_path_300K_nm": 28, "drude_lifetime_300K_fs": 37, "electronic_thermal_conductivity_by_wiedemann_franz_300K_W_per_m_K": 54, "plasma_energy_eV": 3.1, "plasma_energy_by_axis_eV": {"a": 2.9, "c": 3.5}, "root_mean_square_fermi_speed_1e6_m_per_s": 0.64, "states_of_both_spins_at_fermi_level_per_eV_per_atom": 0.15, "electron_phonon_coupling_lambda": 0.11, "transport_electron_phonon_coupling": 0.11, "phonon_energy_below_which_half_of_the_transport_coupling_lies_meV": 13, "phonon_energy_below_which_half_of_the_resistivity_at_77K_lies_meV": 11}, "ground_state": {"method": "r²SCAN", "program": "dft", "energy_above_hull_meV_per_atom": 0, "magnetic_order": "none"}, "notes_on_the_results": {"notes": ["The values aren't for the structure given, but for the one to which it relaxes again in PBEsol without spin–orbit coupling, where its volume is 2.4% smaller.", "In μΩ cm, the resistivity is 1207 times the transport coupling, λ_tr, over the square of the plasma energy in eV, times 0.97 for how fully 300 K excites the phonons, and times 0.98 for the rest: the current favours the states that scatter least, and the bands change within kT of the Fermi level. The rise with temperature and the value at 77 K are by Ziman's formula, which at 77 K lay 10 to 80% above the full Boltzmann equation in our tests.", "The wire is a square one along c, the best of three directions at right angles, whose walls scatter every electron diffusely. Wires in other directions may differ: in our two tests on cubic metals, they gave up to 7% more in NiAl, and about twice as much in ReO₃."]}, "run_times": {"this_property": ["PBEsol single point, 2 runs (7 atoms): 5 s (72 k-points) and 9 s (720 k-points) on 4 vCPUs (Intel Xeon 6975P-C).", "PBEsol relaxation (7 atoms, 384 k-points, 5 steps): 21 s on 4 vCPUs (Intel Xeon Platinum 8124M).", "PBEsol+SOC DFPT electron–phonon coupling with its ground state, Boltzmann resistivity and Eliashberg equations (7 atoms, 486 k-points, 18-point q-mesh, 9,216-point fine k- and q-mesh): 21 min on 60 vCPUs (Intel Xeon).", "Together these used 21 vCPU-hours."]}}